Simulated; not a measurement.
{"formula": "Cu2ZrSe2S", "space_group": "C2/m", "property": "electric field gradients and quadrupole couplings", "method": {"name": "r²SCAN", "program": "dft", "known_error": "In our tests on 74 crystals, 83 quadrupole couplings of various elements lay typically 10% from the measured ones, and within 25% four times in five, though small ones can be far off."}, "notes": ["The gradients are for atoms at rest. Vzz is the tensor's principal value of largest size. A coupling is the size of eQVzz/h, for the isotope's tabulated quadrupole moment Q (Stone, IAEA, INDC(NDS)-0833, 2021). A site's number counts its element's sites in the structure's order.", "The remaining notes are on the crystal's structure and ground state.", "r²SCAN puts Cu's and Ag's filled d levels too high, so such a compound's gap is typically 0.6 to 1.1 eV too narrow, and can close."], "caution": "The crystal's structure or ground state is in some doubt; see the notes after the results.", "structure": {"cell": {"a": 18.83, "b": 3.823, "c": 6.711, "beta": 95.68}, "sites": [["Cu", "4i", 0.0449, 0, 0.1607], ["Cu", "4i", 0.293, 0, 0.5378], ["Zr", "4i", 0.3465, 0, 0.9504], ["Se", "4i", 0.0867, 0, 0.8302], ["Se", "4i", 0.4175, 0, 0.6396], ["S", "4i", 0.2434, 0, 0.2198]], "relaxed_in": "r²SCAN", "starting_structure": "a calculated one from the Open Quantum Materials Database"}, "values": {"sites": {"Cu1": {"Vzz_1e21_V_per_m2": 3.67, "asymmetry": 0.37, "Vzz_axis": "at 84° to its shortest bond (to Se)", "isotope": "63Cu", "quadrupole_coupling_size_MHz": 19.5, "highest_NQR_line_MHz": 9.98}, "Cu2": {"Vzz_1e21_V_per_m2": -5.42, "asymmetry": 0.23, "Vzz_axis": "towards a neighbouring Se", "isotope": "63Cu", "quadrupole_coupling_size_MHz": 28.8, "highest_NQR_line_MHz": 14.5}, "Zr": {"Vzz_1e21_V_per_m2": -4.63, "asymmetry": 0.32, "isotope": "91Zr", "quadrupole_coupling_size_MHz": 19.7, "highest_NQR_line_MHz": 5.8}, "Se1": {"Vzz_1e21_V_per_m2": 11.2, "asymmetry": 0.63}, "Se2": {"Vzz_1e21_V_per_m2": -13.5, "asymmetry": 0.65}, "S": {"Vzz_1e21_V_per_m2": -4.93, "asymmetry": 0.59, "isotope": "33S", "quadrupole_coupling_size_MHz": 8.27, "highest_NQR_line_MHz": 4.37}}}, "ground_state": {"method": "r²SCAN", "program": "dft", "energy_above_hull_meV_per_atom": 17, "magnetic_order": "none"}, "notes_on_the_results": {"notes": ["By Löwdin's projections, Cu1's d orbitals hold 9.74 electrons, and dxy + dx²−y² − (dxz + dyz)/2 − dz² is +0.05, with z along the axis of Vzz; Cu2's d orbitals hold 9.79 electrons, and dxy + dx²−y² − (dxz + dyz)/2 − dz² is +0.03, with z along the axis of Vzz. These counts move charge from anions to cations, so they compare only between sites with like neighbours, and to about 0.03 electron. A positive imbalance makes Vzz more positive, but uneven p orbitals, which aren't counted, often outweigh it.", "The remaining notes are on the crystal's structure and ground state.", "The crystal lies 17 meV per atom above another structure of this formula, one from OQMD in space group C2/m too but with its atoms arranged differently."]}, "run_times": {"this_property": ["r²SCAN single point with electric field gradients (12 atoms, 160 k-points): 30 s on 4 vCPUs (AMD EPYC).", "r²SCAN single point (12 atoms, 160 k-points): 44 s on 4 vCPUs (AMD EPYC).", "Together these used 4.9 vCPU-minutes."]}}